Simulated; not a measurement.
{"material": "amorphous C₇₁H₂₃Si₆ at 2.250 g/cm³", "family": "covalent amorphous films", "design": {"base": "C", "second": "H", "second_percent": 23, "third": "Si", "third_percent": 6, "fourth": null, "fourth_percent": 0, "packing": 80}, "nominal_atomic_percent": {"C": 71.0, "H": 23.0, "Si": 6.0}, "method": "One cell of this glass, which learned potentials quenched from the melt and DFT then relaxed. One cell's values scatter about the glass's. Springs hindered gas molecules from forming while it was hot, and where there is Si they also hinder any O from bonding to C or H. The density is an input. So fast a quench leaves far more dangling bonds than a real film has, and the composition may really crystallise or unmix. VASP then calculated the cells in r²SCAN+rVV10 at one k-point, without spin. A cell counts as relaxed if no force is over 0.15 eV/Å. A learned potential proposes how the ions follow a strain or a field, and directions in which it slides are pinned. That can leave one cell's modulus a fifth too high. The moduli are Voigt's averages, an upper bound. Neighbours are counted within 0.4 Å of the sum of their covalent radii but not across four-membered rings, and their means are over the atoms other than hydrogen. The mean bond length averages each kind of bond's median, and leaves out bonds to hydrogen. The formation energy is from the elements' crystals and molecules, whose runs had their own cutoff and k-meshes, with no correction. The electrons' responses are plain r²SCAN's. The spectrum is of independent electrons on a finer mesh, with the empty bands raised by HSE06's shift. The index is at 633 nm, from ε∞ in a finite field, with that spectrum's dispersion. A defect's absorption can pull a cell's index below √ε∞.", "check_against_measurements": {"summary": "Against measurements on deposited films, at their measured densities, this method's mean error, and its root-mean-square error in a change, were: Young's modulus 15% high and 31% (9 cases, and 4 with no value); index 31% high and 76% (10 cases, and 7 with no value); dielectric constant κ 4% low and 23% (13 cases, and 1 with no value). Over amorphous materials of all sorts, they were 1% high and 2% for 50 bond lengths, and 1% high and 13% for 53 coordination numbers. The index did no better than predicting no change. No formation energy or thermal conductivity was compared.", "properties": {"Young's modulus": {"bar": "missed, with an error in a change of 31%, against a bar of 22% and 143% for predicting no change", "least_change_taken_as_resolved": "37%"}, "dielectric constant κ": {"bar": "missed, with an error in a change of 23%, against a bar of 15% and 40% for predicting no change", "least_change_taken_as_resolved": "27%"}, "mean bond length": {"bar": "missed, with an error in a change of 2.7% among films, against a bar of 2% and 22% for predicting no change", "least_change_taken_as_resolved": "4%"}, "mean coordination number": {"bar": "missed, with an error in a change of 13% (15% among films), against a bar of 10% and 69% for predicting no change", "least_change_taken_as_resolved": "17%"}}, "failed": {"refractive index": "an error in a change of 76%, against a bar of 3.5% and 18% for predicting no change"}}, "atoms_in_the_cell": {"C": 86, "H": 28, "Si": 7}, "density_g_per_cm3": 2.25, "youngs_modulus_gpa": 185.631, "mean_coordination": 3.312, "mean_bond_length_angstrom": 1.525, "formation_energy_ev_per_atom": 0.355, "pressure_gpa": 6.487, "bulk_modulus_gpa": 139.85, "shear_modulus_gpa": 72.581, "hse06_gap_between_levels_at_gamma_ev": 0.506, "failures": ["It gave no response to a field. Its gap in r²SCAN is under 0.25 eV, which is too narrow for a finite field."], "structure_from_the_learned_potential": {"cubic_cell_side_angstrom": 9.755, "positions_angstrom": {"C": [[0.729, 6.496, 2.002], [1.549, 8.885, 2.721], [2.966, 4.3, 2.672], [8.398, 4.129, 4.744], [8.852, 3.823, 1.077], [6.976, 7.081, 7.433], [2.337, 0.459, 8.922], [4.791, 4.139, 7.495], [3.795, 6.514, 4.744], [8.139, 4.911, 7.251], [3.292, 4.086, 7.473], [8.839, 2.374, 0.896], [7.327, 9.104, 0.415], [7.871, 5.782, 9.386], [2.887, 9.745, 7.721], [1.773, 3.8, 2.123], [8.316, 1.761, 9.519], [0.498, 3.775, 7.762], [6.917, 7.003, 3.117], [6.341, 2.452, 6.35], [4.294, 0.206, 3.784], [4.082, 4.153, 1.831], [1.375, 6.675, 4.999], [7.125, 5.876, 3.922], [1.019, 0.262, 3.475], [0.482, 5.394, 9.46], [4.674, 3.758, 4.959], [5.691, 1.264, 5.675], [1.172, 2.809, 6.875], [2.635, 3.058, 6.864], [8.983, 1.29, 4.918], [9.353, 0.425, 3.736], [7.192, 5.99, 5.333], [0.881, 8.624, 7.174], [3.172, 6.004, 9.056], [0.401, 8.947, 8.454], [0.509, 7.994, 2.276], [3.186, 7.504, 1.216], [8.883, 4.699, 9.549], [0.13, 7.335, 5.203], [8.44, 9.547, 2.889], [2.586, 5.028, 8.277], [4.192, 0.55, 7.47], [5.282, 0.309, 8.476], [4.105, 3.246, 0.788], [2.21, 8.958, 6.819], [7.938, 4.943, 5.889], [6.831, 9.447, 3.052], [1.095, 9.728, 9.337], [6.734, 0.666, 8.175], [5.899, 8.936, 0.673], [5.12, 5.075, 1.825], [7.603, 0.538, 9.402], [4.245, 9.126, 2.596], [3.037, 2.371, 0.66], [7.995, 8.162, 1.167], [1.202, 4.766, 8.412], [4.989, 8.868, 9.308], [6.137, 4.901, 0.885], [6.643, 8.244, 5.23], [2.582, 7.321, 5.032], [3.911, 9.497, 5.174], [8.798, 3.886, 8.16], [5.579, 9.135, 1.979], [5.322, 3.505, 6.274], [9.674, 8.147, 6.249], [2.981, 8.519, 2.192], [2.877, 8.631, 5.579], [1.114, 6.238, 0.577], [4.573, 0.601, 6.104], [7.029, 6.028, 0.768], [3.231, 1.388, 9.451], [9.02, 8.579, 2.063], [6.958, 2.083, 7.665], [1.342, 5.142, 5.002], [2.461, 6.659, 0.335], [6.831, 7.117, 6.048], [8.017, 2.621, 8.37], [7.614, 4.629, 3.541], [4.459, 1.529, 8.704], [7.219, 7.026, 1.687], [1.779, 1.405, 4.128], [7.61, 5.986, 8.031], [6.76, 8.196, 3.867], [0.189, 4.211, 4.344], [1.835, 2.762, 1.221]], "H": [[5.427, 4.261, 4.326], [4.395, 6.972, 3.959], [8.973, 0.67, 5.822], [0.991, 1.785, 7.257], [5.06, 5.968, 2.426], [9.018, 1.755, 1.767], [9.183, 8.57, 8.721], [6.547, 9.206, 5.688], [4.245, 7.357, 1.066], [8.664, 8.459, 6.454], [5.107, 7.963, 8.712], [5.124, 5.184, 7.55], [9.053, 7.047, 4.584], [4.234, 6.191, 8.977], [3.64, 1.053, 3.606], [6.794, 7.945, 8.038], [0.951, 2.274, 0.853], [1.697, 6.362, 2.511], [2.447, 1.035, 4.896], [3.225, 2.33, 6.337], [6.523, 2.49, 1.946], [7.124, 9.753, 7.392], [4.442, 6.513, 5.624], [1.254, 4.972, 6.074], [4.559, 2.804, 4.437], [3.958, 8.91, 9.622], [0.694, 0.197, 0.554], [2.362, 1.964, 3.402]], "Si": [[5.266, 3.239, 9.141], [0.185, 4.643, 2.486], [7.555, 2.468, 4.832], [3.169, 4.811, 4.43], [7.187, 3.812, 1.965], [5.953, 1.085, 3.899], [0.626, 2.521, 5.025]]}}, "structure_relaxed_by_dft": {"cubic_cell_side_angstrom": 9.755, "positions_angstrom": {"C": [[0.71, 6.499, 2.015], [1.578, 8.886, 2.727], [2.869, 4.337, 2.659], [8.462, 4.105, 4.769], [8.833, 3.804, 1.028], [6.901, 7.028, 7.403], [2.345, 0.456, 8.936], [4.8, 4.195, 7.413], [3.81, 6.501, 4.801], [8.101, 4.878, 7.228], [3.304, 4.114, 7.459], [8.835, 2.384, 0.899], [7.356, 9.074, 0.392], [7.81, 5.744, 9.358], [2.905, 9.744, 7.738], [1.664, 3.827, 2.089], [8.295, 1.749, 9.518], [0.504, 3.748, 7.802], [6.963, 6.997, 3.104], [6.362, 2.435, 6.339], [4.311, 0.245, 3.756], [3.993, 4.231, 1.803], [1.394, 6.66, 4.999], [7.196, 5.87, 3.88], [1.036, 0.262, 3.483], [0.473, 5.383, 9.477], [4.685, 3.753, 4.879], [5.703, 1.257, 5.69], [1.202, 2.781, 6.948], [2.65, 3.057, 6.899], [8.992, 1.244, 4.962], [9.369, 0.404, 3.758], [7.162, 5.939, 5.288], [0.899, 8.618, 7.166], [3.166, 6.007, 9.064], [0.396, 8.978, 8.43], [0.526, 7.998, 2.279], [3.192, 7.489, 1.221], [8.851, 4.685, 9.526], [0.135, 7.286, 5.212], [8.45, 9.564, 2.879], [2.586, 5.037, 8.286], [4.211, 0.583, 7.484], [5.296, 0.317, 8.486], [4.029, 3.321, 0.763], [2.244, 8.953, 6.828], [7.927, 4.914, 5.87], [6.852, 9.441, 3.047], [1.083, 0.002, 9.326], [6.739, 0.667, 8.155], [5.933, 8.938, 0.67], [5.078, 5.095, 1.851], [7.615, 0.53, 9.39], [4.269, 9.123, 2.592], [2.988, 2.4, 0.647], [8.032, 8.149, 1.158], [1.197, 4.763, 8.433], [4.999, 8.882, 9.323], [6.159, 4.889, 0.965], [6.619, 8.214, 5.22], [2.592, 7.323, 5.026], [3.908, 9.534, 5.155], [8.79, 3.88, 8.152], [5.619, 9.132, 1.983], [5.342, 3.525, 6.205], [9.683, 8.105, 6.26], [3.009, 8.51, 2.216], [2.888, 8.653, 5.554], [1.104, 6.227, 0.602], [4.566, 0.633, 6.104], [7.028, 6.029, 0.777], [3.219, 1.404, 9.478], [9.048, 8.597, 2.056], [6.971, 2.076, 7.641], [1.368, 5.119, 5.069], [2.457, 6.662, 0.352], [6.779, 7.068, 6.012], [7.995, 2.622, 8.371], [7.852, 4.662, 3.46], [4.482, 1.543, 8.72], [7.259, 7.017, 1.677], [1.794, 1.405, 4.136], [7.536, 5.937, 8.004], [6.776, 8.186, 3.859], [0.271, 4.176, 4.438], [1.758, 2.807, 1.181]], "H": [[5.372, 4.352, 4.246], [4.468, 6.947, 4.053], [8.963, 0.622, 5.867], [1.032, 1.745, 7.303], [5.042, 5.983, 2.466], [9.03, 1.778, 1.782], [9.166, 8.604, 8.673], [6.502, 9.165, 5.705], [4.248, 7.35, 1.04], [8.664, 8.365, 6.504], [5.083, 7.96, 8.741], [5.152, 5.238, 7.476], [9.052, 6.952, 4.622], [4.229, 6.208, 8.97], [3.607, 1.039, 3.529], [6.729, 7.906, 8.0], [0.9, 2.379, 0.682], [1.656, 6.321, 2.55], [2.481, 1.046, 4.893], [3.241, 2.342, 6.349], [6.481, 2.428, 1.904], [7.134, 0.003, 7.368], [4.408, 6.461, 5.721], [1.312, 4.99, 6.149], [4.57, 2.828, 4.301], [3.977, 8.955, 9.656], [0.668, 0.257, 0.533], [2.328, 2.012, 3.408]], "Si": [[5.177, 3.304, 9.096], [0.008, 4.682, 2.577], [7.592, 2.458, 4.872], [3.15, 4.813, 4.409], [7.173, 3.749, 1.986], [6.007, 1.077, 3.908], [0.648, 2.482, 5.078]]}}, "run_times": ["melt and quenches on learned NEPs in LAMMPS, and an anneal on PET-MAD-S 1.6, 6 runs (121 to 123 atoms): 4,320 to 5,576 s each on 4 vCPUs (AMD EPYC, Intel Xeon).", "r²SCAN+rVV10 relaxation in VASP, 6 runs (121 to 123 atoms): 427 to 1,434 s each on 16 vCPUs (AMD EPYC, Intel Xeon).", "r²SCAN response to a field in VASP, with no result, 2 runs: 63 to 6,301 s each on 16 vCPUs (AMD EPYC).", "r²SCAN+rVV10 elastic constants in VASP, 6 runs (121 to 123 atoms): 562 to 1,397 s each on 16 vCPUs (AMD EPYC, Intel Xeon).", "HSE06 levels in VASP, 4 runs (121 to 123 atoms): 79 to 724 s each on 16 vCPUs (AMD EPYC).", "r²SCAN optical spectrum in VASP, 4 runs (121 to 123 atoms): 326 to 472 s each on 16 vCPUs (AMD EPYC).", "r²SCAN response to a field in VASP, 2 runs (121 to 123 atoms): 2,154 to 2,596 s each on 16 vCPUs (AMD EPYC).", "r²SCAN+rVV10 force constants in VASP, 2 runs (121 to 123 atoms): 418 to 450 s each on 16 vCPUs (AMD EPYC, Intel Xeon)."]}